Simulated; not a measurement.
{"formula": "CsCdPuCl6", "space_group": "Imma", "property": "magnetic ground state among collinear orders", "method": {"name": "r²SCAN+U (U = 1 eV on Pu)", "program": "dft", "known_error": "Our tests don't give its error for the magnetic order of a compound of Np or Pu, and it can choose the wrong order, or give one to a crystal that really has none."}, "notes": ["The moments are spins alone, and a site's is that within a sphere whose radius is about 0.4 of its atom's shortest bond.", "The values with spin–orbit coupling rest on a further run, with no atom moved and the spins started along c. All the others leave it out. A small change in an actinide's spin doesn't show that the coupling matters little.", "The moments on plutonium are the spins alone, without the orbital moment, which opposes the spin and is usually as large or larger. The real moments on plutonium, and their order, may be quite different, or they may vanish. With five 5f electrons plutonium's real moment is about 1 μB at most, and with six it is zero, so a larger spin here doesn't mean a larger real moment.", "With spin–orbit coupling a gap in r²SCAN+U is usually too narrow, so it needn't be nearer the real one than the gap without."], "caution": "Some of these results are doubtful; see the notes after them.", "values": {"magnetic_order": "ferromagnetic", "kind_of_order_is_decided_in_this_method": false, "net_moment_μB_per_formula_unit": 5.0, "magnetisation_T": 0.17, "site_moments_μB": {"Pu": 4.72}, "with_spin_orbit": {"sizes_of_spin_moments_μB": {"Pu": 4.55}, "net_spin_moment_μB_per_formula_unit": 4.85}, "without_it_on_the_same_k_points": {"sizes_of_spin_moments_μB": {"Pu": 4.72}, "net_spin_moment_μB_per_formula_unit": 5.0}, "list_of_orders": [{"order": "parallel spins", "energy_meV_per_magnetic_atom": 0}, {"order": "spins opposed in none of the Pu–Pu pairs at 5.03 Å and half at 8.50 Å", "energy_meV_per_magnetic_atom": 0.0}, {"order": "spins opposed in none of the Pu–Pu pairs at 5.03 Å and all at 8.50 Å", "energy_meV_per_magnetic_atom": 0.1}, {"order": "spins opposed in half of the Pu–Pu pairs at 5.03 Å and none at 8.50 Å", "energy_meV_per_magnetic_atom": 1.3}, {"order": "spins opposed in all of the Pu–Pu pairs at 5.03 Å and all at 8.50 Å", "energy_meV_per_magnetic_atom": 2.5}]}, "structure": {"cell": {"a": 9.539, "b": 10.051, "c": 14.063}, "sites": [["Cs", "4e", 0, 0.25, 0.549], ["Cd", "4c", 0.25, 0.25, 0.25], ["Pu", "4a", 0, 0, 0], ["Cl", "4e", 0, 0.25, 0.3066], ["Cl", "4e", 0, 0.25, 0.9174], ["Cl", "16j", 0.2172, 0.0603, 0.1176]], "relaxed_in": "r²SCAN+U (U = 1 eV on Pu)", "starting_structure": "a calculated one from the Alexandria database"}, "ground_state": {"method": "r²SCAN+U", "program": "dft", "energy_above_hull_meV_per_atom": 73}, "notes_on_the_results": {"notes": ["By their coarse meshes of k-points, the list's energies can be several meV off.", "The magnetic order is undecided, since the lowest states are too close to rank with confidence. One of them has opposed spins and no net moment, and the values are for another.", "This is the lowest state found from eight collinear starts. The list's distances and energies, per Pu, are from rougher runs with fewer k-points, on the structure relaxed from parallel spins. With the full k-points, and relaxed only where that promised a gain, the best other state lies within 0.1 meV per Pu of it. In the rougher runs, an opposed order at +2.5 meV per Pu has a gap in r²SCAN+U that is 0.09 eV wider than parallel spins'. The list leaves out further states, from +1.3 up.", "The electrons with a U may settle in several states, and this is the lowest that a search found in this cell."]}}